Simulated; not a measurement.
{"formula": "CrAmCmHfO6", "space_group": "F-43m", "property": "effective masses", "method": {"name": "r²SCAN+U without spin–orbit coupling or phonons, as the bare bands' conductivity masses, averaged over each edge's carriers at 300 K", "program": "The DFT code and BoltzTraP2 26.3.1", "known_error": "We have no test on magnets or on bands as narrow as its electrons', whose masses depend strongly on the functional and the U, and whose real carriers often hop as small polarons."}, "notes": ["The distance to the next band is the least at one k-point, among the states within 0.1 eV of the edge.", "A density-of-states mass is that of one band with both spins which would hold as many carriers.", "The moments are held in their order, which a real crystal may have lost at 300 K. Another order, even of nearly the same energy, can halve or double a heavy mass.", "These masses can depend strongly on the U, and with the same U two codes differed by a quarter in one of our tests. Real carriers in such a crystal may hop as small polarons, which are left out.", "In reality an actinide's 5f bands are much changed by spin–orbit coupling and by correlation, which are left out, so the figures for any edge that is made of them are only a rough guide.", "The remaining notes are on the crystal's structure and ground state.", "Nearly all the compounds of Am and Cm from which the hull is built are copies of like elements' compounds, so a missing competing phase is likelier than usual.", "A partly filled 5f shell has several states in r²SCAN, and a calculation can end in one that is up to 0.1 eV per atom above the lowest, with another gap and another ranking of the magnetic orders. In our tests against measurement, r²SCAN bound trivalent americium too weakly, by about 0.8 eV for each Am atom, and tetravalent by 0.4. So it can make americium divalent where it really isn't.", "The ground state's moments on americium are the spins alone, without the orbital moments that spin–orbit coupling brings. In trivalent americium, the usual kind, the orbital moment cancels the spin, so americium may really have no moment.", "r²SCAN puts the filled 5f levels of americium too high and the empty ones too low, so the real gap may be much wider than r²SCAN's, as it was by 1.5 to 2 eV in our tests of three dioxides.", "With spin–orbit coupling a gap in r²SCAN+U is usually too narrow, so it needn't be nearer the real one than the gap without.", "r²SCAN+U can choose the wrong magnetic order, or give one to a crystal that really has none."], "caution": "Some of these results are doubtful; see the notes after them.", "structure": {"cell": {"a": 7.958}, "sites": [["Cr", "4a", 0, 0, 0], ["Am", "4c", 0.25, 0.25, 0.25], ["Cm", "4d", 0.75, 0.75, 0.75], ["Hf", "4b", 0.5, 0.5, 0.5], ["O", "24f", 0.2443, 0, 0]], "relaxed_in": "r²SCAN+U (U = 1 eV on Cr)", "starting_structure": "a guess, made by putting other elements into another crystal's structure, with its cell estimated from like compounds, by learned potentials and a fit to DFT's volumes"}, "values": {"electron_mass_mₑ": 26, "electron_density_of_states_mass_mₑ": 20, "effective_density_of_conduction_states_at_300_K_per_cm3": 2.2e+21, "conduction_bottom_at": "X", "distance_to_the_next_conduction_band_of_its_spin_eV": 0.0, "distance_to_the_conduction_bottom_of_the_other_spin_eV": 0.68, "hole_mass_mₑ": 2.4, "hole_density_of_states_mass_mₑ": 7.7, "effective_density_of_valence_states_at_300_K_per_cm3": 5.4e+20, "valence_top_at": "L", "distance_to_the_next_valence_band_of_its_spin_eV": 0.0, "distance_to_the_valence_top_of_the_other_spin_eV": 1.98}, "ground_state": {"method": "r²SCAN+U", "program": "dft", "energy_above_hull_meV_per_atom": 172, "magnetic_order": "ferrimagnetic"}, "notes_on_the_results": {"notes": ["Spin–orbit coupling, which is left out, takes much of r²SCAN+U's gap, so the real masses may be far from these, and even several times lighter.", "HSE06 puts the valence top at Γ, so the holes' masses may differ from these.", "The gap of these bands, 0.15 eV, is well under HSE06's, 1.39, so their edges may be other states than the real ones, or have other shapes.", "The real crystal may be a metal, without these band edges.", "The remaining notes are on the crystal's structure and ground state.", "The lowest calculated mixture of competing phases rests on the fitted energy of Cr, with which that metal's compounds are usually off by 0.1 eV for each of its atoms, and seldom by over 0.3. Alloys and other metal-rich compounds of Cr are left out in r²SCAN+U, and one of them might lower the mixture."]}, "run_times": {"this_property": ["r²SCAN+U single point with band energies, 2 runs (10 atoms, 7×7×7 k-mesh, spin-polarised): 47 s (bands at 1 k-point) and 84 s (bands at 22 k-points) on 4 vCPUs (Intel Xeon).", "r²SCAN+U single point with band energies, 4 runs (10 atoms, 7×7×7 k-mesh, spin-polarised): from 34 s (bands at 113 k-points) to 75 s (bands at 320 k-points) on 16 vCPUs (Intel Xeon), summing to 3.7 min.", "BoltzTraP2, band interpolation and Boltzmann transport (10 atoms, 14 bands, 206 irreducible k-points): 18 s on 4 vCPUs (AMD EPYC).", "Together these used 69 vCPU-minutes."]}}